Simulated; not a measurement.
{"formula": "LiTiO(PO4)", "space_group": "P-1", "property": "spin–orbit splittings at the band edges", "method": {"name": "r²SCAN with spin–orbit coupling", "program": "dft", "known_error": "In our tests on 11 semiconductors with no atom heavier than tellurium, r²SCAN's split-off energies were typically 5% under the measured ones (in Carrier and Wei, arXiv:cond-mat/0403409), while its gaps are usually too narrow, and its spin splittings have had only one test against measurement (Sakano et al., arXiv:1205.3005)."}, "notes": ["The bands, and so the gap, were made self-consistent with spin–orbit coupling, with no atom moved.", "The crystal has an inversion, which with time reversal keeps every level twofold, so no band's spins are split.", "Coordinates of k are in the reciprocal axes of the conventional cell.", "The remaining notes are on the crystal's structure and ground state.", "A real form can lie above another if it is made at high pressure or temperature. DFT can also misrank two forms, as r²SCAN puts rutile above anatase, and hcp Co above bcc.", "In a wide-gap oxide of Ti, V, Nb, Ta, Mo or W, the gap in r²SCAN is typically 0 to 15% below the measured edge of absorption, by our tests."], "structure": {"cell": {"a": 6.902, "b": 7.156, "c": 7.878, "alpha": 90.61, "beta": 91.4, "gamma": 117.05}, "sites": [["Li", "2i", 0.1915, 0.1884, 0.064], ["Li", "2i", 0.2886, 0.7083, 0.436], ["Ti", "2i", 0.252, 0.9813, 0.7369], ["Ti", "2i", 0.2543, 0.4835, 0.7621], ["P", "2i", 0.2311, 0.761, 0.0943], ["P", "2i", 0.2695, 0.2476, 0.4055], ["O", "2i", 0.0533, 0.0894, 0.3207], ["O", "2i", 0.0756, 0.6554, 0.239], ["O", "2i", 0.1469, 0.8854, 0.9799], ["O", "2i", 0.2291, 0.7406, 0.6681], ["O", "2i", 0.2452, 0.4189, 0.5095], ["O", "2i", 0.2674, 0.2595, 0.8303], ["O", "2i", 0.2594, 0.5947, 0.9886], ["O", "2i", 0.361, 0.1326, 0.522], ["O", "2i", 0.4201, 0.3445, 0.2564], ["O", "2i", 0.4463, 0.9126, 0.1826]], "relaxed_in": "r²SCAN", "starting_structure": "a measured one from the Crystallography Open Database"}, "values": {"r²SCAN_gap_without_the_coupling_eV": 3.64, "r²SCAN_gap_with_the_coupling_eV": 3.64, "valence_top_at": "near k = (−0.58, 0.25, 0.33)", "conduction_bottom_at": "near k = (0.4, 0.02, 0.46)", "valence_spin_splitting_meV": 0, "valence_spin_splitting_coefficient_α_eV_Å": 0, "conduction_spin_splitting_meV": 0, "conduction_spin_splitting_coefficient_α_eV_Å": 0}, "ground_state": {"method": "r²SCAN", "program": "dft", "energy_above_hull_meV_per_atom": 14, "magnetic_order": "none"}, "notes_on_the_results": {"notes": ["Without the coupling, neither edge is a threefold level that lies clear of the other bands, so no split-off energy is given.", "The remaining notes are on the crystal's structure and ground state.", "The crystal lies 14 meV per atom above another structure of this formula, a measured one (COD 1528405) in space group Pnma."]}, "run_times": {"this_property": ["r²SCAN+SOC single point with band energies (32 atoms, 36 k-points, with a search for the band edges over many further k-points): 27 s on 16 vCPUs (AMD EPYC)."]}}